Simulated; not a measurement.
{"formula": "CeEuAgSi3", "space_group": "Fmmm", "property": "Bader charges", "method": {"name": "r²SCAN, with Bader's analysis of the density", "program": "our DFT code", "known_error": "In our tests on over 100 crystals, our DFT code's and VASP's mean charges of an element differed by 0.01 e in the median, and by about 0.3 e at most, in perchlorates, where our DFT code's match a calculation with all the electrons."}, "notes": ["A Bader charge is not an oxidation state: in a salt it's usually smaller, and in an alloy it also counts how the atoms share the space.", "Our own script averages the atoms' charges, and gives any maximum of the density on a bond between two like atoms of a non-metal or metalloid to those atoms.", "Electrons between the atoms, as in an electride, count as an atom's unless the density has a maximum there.", "The remaining notes are on the crystal's structure and ground state.", "r²SCAN leaves the 4f electron of trivalent Ce at the Fermi level, which can make an insulator a metal. A partly filled 4f shell has several states in r²SCAN, and a calculation can end in one that is up to 0.1 eV per atom above the lowest. r²SCAN puts Eu's filled 4f levels too high, which narrows the gap of a compound of divalent Eu or closes it, and its volume can be 5% too small.", "r²SCAN can give a metal moments that are too large, or that the real one lacks, and can choose the wrong order."], "caution": "The crystal's structure or ground state is in some doubt; see the notes after the results.", "values": {"mean_charges_e": {"Ce": 1.45, "Eu": 1.34, "Ag": -0.76, "Si": -0.68}, "mean_basin_volumes_Å3": {"Ce": 22.0, "Eu": 20.1, "Ag": 23.4, "Si": 22.1}}, "structure": {"cell": {"a": 8.348, "b": 8.686, "c": 14.52}, "sites": [["Ce", "8h", 0, 0.2425, 0], ["Eu", "8f", 0.25, 0.25, 0.25], ["Ag", "8i", 0, 0, 0.3324], ["Si", "8i", 0, 0, 0.1614], ["Si", "16n", 0.2452, 0, 0.0807]], "relaxed_in": "r²SCAN", "starting_structure": "a calculated one from the Open Quantum Materials Database"}, "ground_state": {"method": "r²SCAN", "program": "our DFT code", "energy_above_hull_meV_per_atom": 0, "magnetic_order": "ferrimagnetic", "kind_of_order_is_decided_in_this_method": false}, "notes_on_the_results": {"notes": ["The remaining notes are on the crystal's structure and ground state.", "The magnetic order is undecided, since the lowest states are too close to rank with confidence."]}, "run_times": {"this_property": ["Our DFT code, r²SCAN single point with Bader charges (24 atoms, 180 k-points, spin-polarised): 2.6 min on 16 vCPUs (AMD EPYC)."]}}